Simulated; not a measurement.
{"material": "amorphous Ge₃₃As₉Te₅₈", "nominal_atomic_percent": {"As": 9.0, "Ge": 33.0, "Te": 58.0}, "how_its_cells_were_made": "A learned potential (a NEP) cooled 6 melts of about 99 atoms (starting temperature 1200 K) at 0.7 K/ps, under 0.3 GPa, and another, PET-MAD, annealed them. VASP, in r²SCAN+rVV10 without spin, then relaxed each glass's atoms and volume at 0 K. The melts were cooled under a load, which was chosen to bring six trial glasses near their measured densities. So fast a quench leaves more disorder than a real glass has, and the composition may really crystallise or unmix.", "cells": 6, "density": {"method": "The volume that VASP's r²SCAN+rVV10 gave after the learned potential's quench.", "known_error": "It was about 4% under the measured density in 32 chalcogenide glasses and films.", "g_per_cm3": 5.4}, "thermal_conductivity": {"method": "Calculated by the harmonic theory of Allen and Feldman, in r²SCAN+rVV10 without spin, by our plane-wave PAW DFT code. That relaxed each cell's atoms again at its volume, to 0.003 eV/Å, and found its force constants by perturbation theory, at 300 eV and Γ. They were interpolated to 4×4×4 wavevectors, with the long-ranged forces of the Born charges. Those forces are left out in cells 1, 2, 5 and 6, where the filled and empty levels at that k-point, which may be a defect's, lie within 0.5 eV, and the levels there are smeared by 0.05 eV. A mode's diffusivity sums its couplings to the others by the heat flux, and we gave that sum's delta function a Gaussian's standard deviation of 0.3 to 0.31 meV, which is four spacings of the lower half of the modes. The modes have Bose–Einstein statistics, and the structure is frozen at every temperature. Anharmonicity, the long free paths of sound waves, any electrons' heat and a film's interfaces are left out.", "known_error": "It usually reads low, and it failed its check on changes. For about 35 chalcogenide glasses and films at room temperature, it gave a median of about 0.75 of the measured value, and 0.6 to 1.15 for eight in ten. Most bulk selenides read about 0.7, as did Ge₂Sb₂Te₅, the best-measured film, while one laboratory's films and two Te-rich glasses mostly read high. It followed the changes among bulk Ge–Ga–Se glasses, but among like tellurides it did worse than assuming none. Other temperatures are unchecked, and many such glasses soften or crystallise below 600 K.", "numerical_tests": "In tests on about ten chalcogenide cells, another k-point moved the value at 300 K by up to 4%, and the recommended 500 eV by about 1% at most. Leaving out the Born charges' forces lowered it by 2 to 6%. VASP's force constants, with our own sum, gave 7% more in one cell. Twice the atoms moved GeSe₂'s by −1 ± 3%.", "at_300_k_w_per_m_k": 0.144, "its_standard_error_over_the_cells": 0.002, "by_cell_at_300_k_w_per_m_k": {"1": 0.151, "2": 0.137, "3": 0.143, "4": 0.141, "5": 0.143, "6": 0.147}, "thermal_diffusivity_at_300_k_mm2_per_s": 0.115, "by_temperature_w_per_m_k": {"100 K": 0.135, "150 K": 0.14, "200 K": 0.142, "250 K": 0.143, "300 K": 0.144, "400 K": 0.144, "500 K": 0.145, "600 K": 0.145}}, "minimum_thermal_conductivity": {"method": "Cahill and Pohl's formula, for comparison, with the speeds of sound from Voigt's averages of VASP's r²SCAN+rVV10 elastic constants. For those a learned potential proposed how the ions follow a strain.", "known_error": "It reads high. For about 35 chalcogenides, the value at 300 K was a median 1.3 times the measured one, and 1.1 to 2.1 for eight in ten. Such cells' Young's moduli average about 14% under the measured ones, so the speeds are probably a little low.", "longitudinal_and_transverse_speeds_km_per_s": [2.46, 1.35], "at_300_k_w_per_m_k": 0.28, "at_high_temperature_w_per_m_k": 0.28}, "thermodynamics": {"method": "Our harmonic sums over the same r²SCAN+rVV10 modes of our DFT code, at constant volume.", "known_error": "They weren't checked against measurements. They leave out anharmonicity, expansion, the glass transition and the configurational entropy.", "heat_capacity_j_per_g_k": {"100 K": 0.186, "150 K": 0.211, "200 K": 0.222, "250 K": 0.227, "300 K": 0.231, "400 K": 0.234, "500 K": 0.235, "600 K": 0.236}, "vibrational_entropy_at_300_k_j_per_k_and_mole_of_atoms": 45.9, "zero_point_energy_mev_per_atom": 21.1}, "vibrations": {"method": "Our sums over the same harmonic r²SCAN+rVV10 modes and Allen–Feldman diffusivities of our DFT code, with the cells pooled. A participation ratio is 1 where all atoms share a mode's energy equally.", "known_error": "They weren't checked against measurements. In four cells of various glasses, VASP's wavenumbers agreed within about 5 cm⁻¹ (root mean square). So small a cell describes the lowest band poorly, and overstates a localised mode's participation ratio.", "columns": ["per cent of the modes", "their mean diffusivity in mm²/s", "per cent of the conductivity at 300 K", "their mean participation ratio at Γ", "per cent of the infrared intensity at Γ, by the Born charges of cells 3 and 4"], "by_wavenumber_per_cm": {"0 to 20": [2.4, 0.519, 11.3, 0.36, 0.5], "20 to 40": [10.6, 0.286, 27.2, 0.43, 4.0], "40 to 60": [14.8, 0.2, 26.5, 0.45, 6.4], "60 to 80": [14.8, 0.14, 18.4, 0.45, 7.9], "80 to 100": [10.4, 0.088, 8.0, 0.35, 7.8], "100 to 120": [5.2, 0.036, 1.6, 0.16, 9.8], "120 to 140": [6.6, 0.033, 1.9, 0.18, 13.5], "140 to 160": [5.6, 0.021, 1.0, 0.12, 9.2], "160 to 180": [6.7, 0.019, 1.1, 0.1, 11.9], "180 to 200": [6.9, 0.016, 0.9, 0.1, 8.9], "200 to 220": [7.2, 0.018, 1.0, 0.1, 10.1], "220 to 240": [6.0, 0.016, 0.8, 0.08, 7.6], "240 to 260": [2.4, 0.005, 0.1, 0.04, 2.6], "260 to 280": [0.3, 0.0, 0.0, 0.02, 0.1]}}, "run_times": ["r²SCAN+rVV10 relaxation, perturbation theory and Allen–Feldman sums in our DFT code, 4 runs (96 to 102 atoms): 982 to 3,140 s each on 16 vCPUs (AMD EPYC).", "r²SCAN+rVV10 relaxation, perturbation theory with a field and Allen–Feldman sums in our DFT code, 2 runs (96 to 102 atoms): 759 to 3,110 s each on 16 vCPUs (AMD EPYC)."]}